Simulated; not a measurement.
{"formula": "K4CuP2S8", "space_group": "P-1", "property": "refractive index and optical absorption", "method": {"name": "r²SCAN+rVV10 by independent particles, moved to HSE06's gap, without excitons, local fields, phonons or spin–orbit coupling", "program": "dft", "known_error": "We have no test on magnets, and in our tests on 54 other crystals with direct gaps over 1.2 eV, it missed the refractive index measured below the gap by 3% on average."}, "notes": ["The onsets share the error of HSE06's gap. In our tests on 44 magnetic insulators of 3d metals, HSE06 missed the measured gap, mostly an edge of absorption, by 0.7 eV on average, and was usually too wide.", "The remaining notes are on the crystal's structure and ground state.", "Without a U, the gap in r²SCAN+rVV10 of a compound with moments on an open d shell can be several times too narrow.", "r²SCAN+rVV10 can choose the wrong magnetic order, or give one to a crystal that really has none."], "caution": "Some of these results are doubtful; see the notes after them.", "structure": {"cell": {"a": 6.388, "b": 6.734, "c": 8.931, "alpha": 87.93, "beta": 80.53, "gamma": 83.99}, "sites": [["K", "2i", 0.2521, 0.7798, 0.5209], ["K", "2i", 0.3074, 0.3358, 0.1429], ["Cu", "1a", 0, 0, 0], ["P", "2i", 0.1666, 0.2722, 0.7409], ["S", "2i", 0.1408, 0.8087, 0.188], ["S", "2i", 0.2071, 0.5385, 0.8219], ["S", "2i", 0.2431, 0.2611, 0.5119], ["S", "2i", 0.3269, 0.0451, 0.8542]], "relaxed_in": "r²SCAN+rVV10", "starting_structure": "a calculated one from the Open Quantum Materials Database"}, "values": {"refractive_index_at_long_wavelengths": 2.04, "electronic_permittivity": 4.18, "refractive_index_at_589_nm": 2.03, "refractive_index_at_589_nm_by_polarisation": {"at 12° from a": 1.83, "at 33° from b": 2.02, "at 38° from c": 2.23}, "birefringence_at_long_wavelengths": 0.177, "birefringence_at_589_nm": 0.402, "abbe_number": null, "onset_of_direct_absorption_at_1_per_μm_eV": 1.96, "onset_above_band_gap_eV": 0.04, "onset_of_direct_absorption_at_10_per_μm_eV": 1.97, "direct_absorption_at_589_nm_per_μm": 0, "efficiency_of_an_ideal_solar_cell_0.5_μm_thick_by_direct_absorption_percent": 8.6}, "ground_state": {"method": "r²SCAN+rVV10", "program": "dft", "energy_above_hull_meV_per_atom": 7, "magnetic_order": "antiferromagnetic"}, "notes_on_the_results": {"notes": ["Every transition is moved up by 1.10 eV, which makes the least direct gap 1.96 eV, as in HSE06. The band gap in HSE06 is 1.92 eV, and without phonons nothing is absorbed between the two.", "The transition across r²SCAN+rVV10's least direct gap is weak: its Kane energy 2|p|²/m is 0.04 eV, as a mean over polarisations. No transition at that point up to 3.0 eV higher has a mean Kane energy of 1 eV. But absorption is strong just above that gap, so the transition across the least direct gap doesn't describe the edge.", "Up to 9 eV, the mean ε₂, smoothed by 0.1 eV, has 5 peaks, of which the lowest in energy and the most prominent are 0.40 at 2.9 eV, 1.8 at 3.7 eV, 2.1 at 4.8 eV and 5.4 at 7.8 eV.", "The mean index doesn't rise from 656 nm to 486, where it is 2.24 and 2.20, so it has no Abbe number.", "Sunlight (AM1.5G) offers 16.4 mA/cm² above the band gap of 1.92 eV, of which a film 500 nm thick on a mirror, with no reflection at its front, absorbs 5.9. With only the radiative loss of a perfect absorber with that gap, a film's efficiency would be 8.6%. That is as uncertain as the absorption near the edge.", "The shift exceeds the gap that it corrects, so the strength of the absorption near the edge is uncertain. Where that absorption is strong, the index is uncertain too, even at long wavelengths. In a magnet one shift for all transitions is crude, and those within an ion's own shell, which colour many such crystals, are missing. Local fields, which are strong in a molecule or a molecular ion, would lower the index most along its bonds, and can halve the birefringence."]}, "run_times": {"this_property": ["HSE06 single point with band energies (30 atoms, 12 k-points, bands at 9 k-points, spin-polarised): 68 s on 32 vCPUs (Intel Xeon).", "r²SCAN+rVV10 single point with independent-particle optics (30 atoms, 60 k-points, 30-point k-mesh for the optics, 250 bands, k·p interpolation between the k-points, spin-polarised): 2.8 min on 16 vCPUs (Intel Xeon).", "r²SCAN+rVV10 single point with independent-particle optics (30 atoms, 60 k-points, 1 k-point for the optics, 45 empty bands, spin-polarised): 1.7 min on 16 vCPUs (Intel Xeon).", "Together these used 1.8 vCPU-hours."]}}